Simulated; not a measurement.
{"formula": "Ti2FePtSb2", "space_group": "I-42d", "property": "piezoelectric response", "method": {"name": "r²SCAN, from the Berry phases and stresses of strained cells, the Born charges and the vibrations at Γ, at 0 K", "program": "dft", "known_error": "In our tests of r²SCAN on three crystals like wurtzite, d₃₃ was 2 to 20% from the measured one, and a soft crystal's coefficients, or those whose electrons' and atoms' parts largely cancel, can be much further off."}, "notes": ["The coefficients are the independent ones of one domain, in Voigt's notation, with x along a and y in the plane of a and b. e is for a held strain, and d for a free crystal. Both change sign in the inverted crystal.", "The values leave out spin–orbit coupling."], "caution": "The crystal's structure or ground state is in some doubt; see the notes after the results.", "values": {"largest_longitudinal_e_C_per_m2": 1.78, "largest_longitudinal_d_pC_per_N": 13.5, "largest_shear_d_pC_per_N": 31.5, "size_of_hydrostatic_d_pC_per_N": 0.0, "largest_longitudinal_g_mV_m_per_N": 41.6, "largest_thickness_coupling_k2_percent": 4.3, "largest_shear_thickness_coupling_k2_percent": 12.4, "largest_clamped_film_e31f_C_per_m2": 2.25, "largest_harvesting_figure_GPa": 16.1, "e_C_per_m2": {"e14": 1.36, "e36": 1.92}, "d_pC_per_N": {"d14": 19.4, "d36": 31.5}, "elastic_constants_GPa": {"C11": 249, "C12": 113, "C13": 105, "C33": 250, "C44": 70.0, "C66": 61.1}}, "structure": {"cell": {"a": 6.056, "c": 11.966}, "sites": [["Ti", "8d", 0.2374, 0.25, 0.125], ["Fe", "4a", 0, 0, 0], ["Pt", "4b", 0, 0, 0.5], ["Sb", "8d", 0.769, 0.25, 0.125]], "relaxed_in": "r²SCAN", "starting_structure": "a calculated one from the Open Quantum Materials Database"}, "ground_state": {"method": "r²SCAN", "program": "dft", "energy_above_hull_meV_per_atom": 0, "magnetic_order": "none"}, "notes_on_the_results": {"notes": ["The longitudinal e is largest in size along (x, y, z) = (0.58, 0.58, 0.58), at +1.78 C/m². Of that, +0.30 comes from the electrons with the atoms held, and +1.48 from the atoms' shifts.", "A plate's most nearly longitudinal thickness vibration has a coupling k² of up to 4.3%, with the plate's normal along (x, y, z) = (0.58, 0.58, 0.57). Along it, the static permittivity with the cell held is 32.5, and the stiffness against stretching is 244 GPa. A shear thickness vibration's k² is up to 12.4%, with the normal along (x, y, z) = (0.73, 0.00, 0.69). Its motion is along (x, y, z) = (0.00, 1.00, 0.00), with an e of 1.64 C/m² in size and a stiffness at zero field of 65.3 GPa. The static permittivity along that normal is 32.8.", "In a film that its substrate holds in the plane, the transverse coefficient e₃₁,f, which is the charge on its faces for a stretch in the plane, is up to 2.25 C/m² in size, with the film's normal along (x, y, z) = (0.42, 0.42, 0.80). With that normal, e₃₁,f is −2.25 C/m² for a stretch along (x, y, z) = (0.71, −0.71, 0.00), against −0.34 for one across that. Of the −2.25, −0.35 comes from the electrons with the atoms held, and −1.90 from the atoms' shifts. The harvesting figure e₃₁,f²/ε is up to 16.1 GPa, with the normal along (x, y, z) = (0.44, 0.44, 0.79), where the film's relative permittivity is 35.4.", "In size, the largest longitudinal d is 13.5 pC/N, along (x, y, z) = (0.58, 0.58, 0.58). The largest voltage coefficient g of a plate with electrodes on its faces, which is d over the free crystal's permittivity, both along its normal, is 41.6 mV m/N, along (x, y, z) = (0.59, 0.59, 0.56). The largest shear coefficient of any cut is 31.5 pC/N in size, with the field along c, and the shear in the plane normal to the field. The crystal isn't polar, so an equal pressure on all sides gives no polarisation.", "The remaining notes are on the crystal's structure and ground state.", "Without spin–orbit coupling, a narrow gap in r²SCAN of a compound of Sb, Te, Hg or Tl can be too wide as well as too narrow."]}, "run_times": {"this_property": ["r²SCAN DFPT Γ-point phonons, permittivity and Born charges with their ground state (12 atoms, 5×5×5 k-mesh, further k-points of its own for the field's response): 55 s on 16 vCPUs (AMD EPYC).", "r²SCAN single point with Berry-phase polarisation, 5 runs (12 atoms, 6×6×6 k-mesh): 51 s to 1.8 min each on 4 vCPUs (Intel Xeon), summing to 7.0 min.", "Together these used 43 vCPU-minutes."]}}